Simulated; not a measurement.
{"formula": "YMg3Pd2", "space_group": "Immm", "property": "plasma frequency and Fermi velocity", "method": {"name": "r²SCAN", "program": "The DFT code and BoltzTraP2 26.3.1", "known_error": "In our tests on 28 metals, its plasma frequencies missed the measured ones by 13% in the median and were mostly too high, most of all in the magnets Fe and FeSn, at 1.7 and 2.6 times the measured."}, "notes": ["BoltzTraP2 interpolated the bands from 2493 irreducible k-points. The sums over the Fermi surface are at 300 K, without spin–orbit coupling. The plasma frequency is Drude's, unscreened. All electrons are taken to have one mean free path λ, which isn't calculated. Correlations that make electrons heavier are left out."], "values": {"plasma_frequency_eV": 4.03, "rms_fermi_velocity_1e5_m_per_s": 5.44, "resistivity_times_mean_free_path_1e-16_ohm_m2": 18.4, "lowest_plasma_frequency_eV": 2.9, "highest_plasma_frequency_eV": 4.94, "resistivity_times_mean_free_path_along_best_axis_1e-16_ohm_m2": 12.6, "resistivity_times_mean_free_path_along_worst_axis_1e-16_ohm_m2": 32.4}, "structure": {"cell": {"a": 3.966, "b": 9.131, "c": 13.716}, "sites": [["Y", "4i", 0, 0, 0.13], ["Mg", "4g", 0, 0.3421, 0], ["Mg", "8l", 0, 0.196, 0.3315], ["Pd", "4h", 0, 0.351, 0.5], ["Pd", "4j", 0.5, 0, 0.2991]], "relaxed_in": "r²SCAN", "starting_structure": "a calculated one from the Alexandria database"}, "ground_state": {"method": "r²SCAN", "program": "dft", "energy_above_hull_meV_per_atom": 71, "magnetic_order": "none"}, "notes_on_the_results": {"notes": ["The plasma frequency is 4.94 eV along a, 3.98 along b and 2.90 along c, with a root mean square of 4.03. On their own k-mesh, these sums have 0.43 states per eV and atom at the Fermi level.", "The resistivity times λ is 12.6 × 10⁻¹⁶ Ω m² along a, 18.9 along b and 32.4 along c, with a harmonic mean of 18.4.", "The remaining notes are on the crystal's structure and ground state.", "The crystal's relaxation began in space group C2/m with 12 atoms in the primitive cell, and ended within 0.03 Å of the higher symmetry of space group Immm."]}, "run_times": {"this_property": ["r²SCAN single point with band energies, 11 runs (12 atoms, 216 k-points): from 9 s (bands at 60 k-points) to 28 s (bands at 998 k-points) on 16 vCPUs, summing to 3.9 min.", "BoltzTraP2, band interpolation and Boltzmann transport, 5 runs (12 atoms, 8 bands): from 5 s (60 irreducible k-points) to 32 s (2,493 irreducible k-points) on 4 vCPUs (Intel Xeon), summing to 58 s.", "Together these used 65 vCPU-minutes."]}}